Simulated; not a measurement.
{"formula": "NaLi2NpBr8", "space_group": "P-1", "property": "magnetic ground state among collinear orders", "method": {"name": "r²SCAN+U (U = 1 eV on Np)", "program": "dft", "known_error": "Our tests don't give its error for the magnetic order of a compound of Np or Pu, and it can choose the wrong order, or give one to a crystal that really has none."}, "notes": ["The moments are spins alone, and a site's is that within a sphere whose radius is about 0.4 of its atom's shortest bond.", "A label such as Br1 counts that element's sites, in the structure's order.", "The values with spin–orbit coupling rest on a further run, with no atom moved and the spins started along c. All the others leave it out. A small change in an actinide's spin doesn't show that the coupling matters little.", "The moments on neptunium are the spins alone, without the orbital moment, which opposes the spin and is usually as large or larger. The real moments on neptunium, and their order, may be quite different, or they may vanish."], "caution": "Some of these results are doubtful; see the notes after them.", "structure": {"cell": {"a": 6.687, "b": 6.99, "c": 8.594, "alpha": 74.37, "beta": 92.62, "gamma": 79.01}, "sites": [["Na", "1a", 0, 0, 0], ["Li", "2i", 0.4516, 0.3615, 0.1607], ["Np", "1b", 0, 0, 0.5], ["Br", "2i", 0.0999, 0.2524, 0.2189], ["Br", "2i", 0.1473, 0.2148, 0.6751], ["Br", "2i", 0.3677, 0.7458, 0.5414], ["Br", "2i", 0.4016, 0.7364, 0.072]], "relaxed_in": "r²SCAN+U (U = 1 eV on Np)", "starting_structure": "a calculated one from the Alexandria database"}, "values": {"magnetic_order": "antiferromagnetic", "kind_of_order_is_decided_in_this_method": true, "net_moment_μB_per_formula_unit": 0.0, "site_moments_μB": {"Np": [2.59, -2.59], "Br1": [0.03, -0.03], "Br2": [0.14, -0.14], "Br3": [0.08, -0.08], "Br4": [0.03, -0.03]}, "with_spin_orbit": {"sizes_of_spin_moments_μB": {"Np": 2.37}}, "without_it_on_the_same_k_points": {"sizes_of_spin_moments_μB": {"Np": 2.59}}, "list_of_orders": [{"order": "the ground state's order (spins opposed in all of the Np–Np pairs at 6.69 Å, none at 6.99 Å and none at 8.59 Å)", "energy_meV_per_magnetic_atom": -1.6}, {"order": "spins opposed in all of the Np–Np pairs at 6.69 Å, all at 6.99 Å and none at 8.59 Å", "energy_meV_per_magnetic_atom": -1.6}, {"order": "spins opposed in none of the Np–Np pairs at 6.69 Å, none at 6.99 Å and all at 8.59 Å", "energy_meV_per_magnetic_atom": -0.8}, {"order": "spins opposed in all of the Np–Np pairs at 6.69 Å, all at 6.99 Å and all at 8.59 Å", "energy_meV_per_magnetic_atom": -0.6}, {"order": "parallel spins", "energy_meV_per_magnetic_atom": 0}]}, "ground_state": {"method": "r²SCAN+U", "program": "dft", "energy_above_hull_meV_per_atom": 105}, "notes_on_the_results": {"notes": ["By their coarse meshes of k-points, the list's energies can be several meV off.", "Spins are opposed in all of the Np–Np pairs at 6.69 Å and in none at 6.99 Å. The spins form alternating (100) layers, 6.5 Å apart. With its spins parallel, the net moment is 2.00 μB per formula unit, which counts the spin outside the spheres too.", "This is the lowest state found from 13 collinear starts. The list's distances and energies, per Np, are from rougher runs with fewer k-points, on the structure relaxed from parallel spins. With the full k-points, and relaxed only where that promised a gain, this state lies 1.5 meV per Np below parallel spins. Relaxing this order promised next to no gain, so its structure is the one to which the parallel start relaxed. The list leaves out further states, from −0.1 up.", "The electrons with a U may settle in several states, and this is the lowest that a search found in this cell."]}}